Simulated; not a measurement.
{"formula": "Sr3GaGe3", "space_group": "C2/m", "property": "plasma frequency and Fermi velocity", "method": {"name": "r²SCAN", "program": "The DFT code and BoltzTraP2 26.3.1", "known_error": "In our tests on 28 metals, its plasma frequencies missed the measured ones by 13% in the median and were mostly too high, most of all in the magnets Fe and FeSn, at 1.7 and 2.6 times the measured."}, "notes": ["BoltzTraP2 interpolated the bands from 2998 irreducible k-points. The sums over the Fermi surface are at 300 K, without spin–orbit coupling. The plasma frequency is Drude's, unscreened. All electrons are taken to have one mean free path λ, which isn't calculated. Correlations that make electrons heavier are left out."], "values": {"plasma_frequency_eV": 1.52, "rms_fermi_velocity_1e5_m_per_s": 3.26, "resistivity_times_mean_free_path_1e-16_ohm_m2": 74.7, "lowest_plasma_frequency_eV": 1.07, "highest_plasma_frequency_eV": 2.11, "resistivity_times_mean_free_path_along_best_axis_1e-16_ohm_m2": 41.8, "resistivity_times_mean_free_path_along_worst_axis_1e-16_ohm_m2": 132}, "structure": {"cell": {"a": 11.684, "b": 4.677, "c": 14.597, "beta": 109.62}, "sites": [["Sr", "4i", 0.0195, 0, 0.3843], ["Sr", "4i", 0.105, 0, 0.9231], ["Sr", "4i", 0.2311, 0, 0.2281], ["Ga", "4i", 0.2802, 0, 0.6067], ["Ge", "4i", 0.3332, 0, 0.4489], ["Ge", "4i", 0.4007, 0, 0.924], ["Ge", "4i", 0.4749, 0, 0.7719]], "relaxed_in": "r²SCAN", "starting_structure": "a calculated one from the Alexandria database"}, "ground_state": {"method": "r²SCAN", "program": "dft", "energy_above_hull_meV_per_atom": 52, "magnetic_order": "none"}, "notes_on_the_results": {"notes": ["The plasma frequency is 2.11 eV along b, 1.15 along [101] and 1.07 at 15° from [10−1], with a root mean square of 1.52. On their own k-mesh, these sums have 0.22 states per eV and atom at the Fermi level.", "The resistivity times λ is 41.8 × 10⁻¹⁶ Ω m² along b, 115 at 8° from the normal to the bc plane and 132 at 8° from c, with a harmonic mean of 74.7."]}, "run_times": {"this_property": ["r²SCAN single point with band energies, 10 runs (14 atoms, 144 k-points): from 17 s (bands at 64 k-points) to 88 s (bands at 1,499 k-points) on 16 vCPUs (AMD EPYC), summing to 8.7 min.", "BoltzTraP2, band interpolation and Boltzmann transport, 5 runs (14 atoms, 6 bands): from 2 s (64 irreducible k-points) to 43 s (2,998 irreducible k-points) on 4 vCPUs (AMD EPYC), summing to 54 s.", "Together these used 2.4 vCPU-hours."]}}